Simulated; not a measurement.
{"title": "Diffusion of O through NiSi, as an interstitial", "series": ["Light impurities in NiSi, between the sites", "O in silicides, between the sites"], "method": "Plane-wave PAW DFT in VASP 6.6.1, in a neutral periodic cell of the ideal crystal, of fixed size, with no spin–orbit coupling. The supercells have no spin, though PBEsol tested the guest's main structures for a moment. The learned potentials PET-MAD-S 1.6 and PET-OMAD-S 1.0 proposed structures and shaped the optimiser's steps, and give none of the values. r²SCAN relaxed them with quicker settings: a coarse 2×2×2 k-mesh, a smearing of 0.2 eV, a cutoff of 400 eV, and softer PAW datasets, some with fewer semicore shells. Those also gave the guest's force constants, by central differences with the host held still. Its final energies are single points at 500 eV, with the recommended or harder datasets, on a 5×5×5 mesh in the coarse mesh's density (Harris's energy), extrapolated from a smearing of 0.1 eV to none. For those each structure was given any symmetry that it had within 0.1 Å, and stretched to those datasets' lattice, which was relaxed at 800 eV. r²SCAN+rVV10, PBEsol and RPBE gave single points at those structures on the coarse mesh, stretched to each one's own lattice (for r²SCAN+rVV10 only to first order, by the pressure), and take r²SCAN's correction for the mesh and its force constants. Each relaxed its own gases and elements.", "search": "Between them the potentials found 21 forms and tried 147 paths. r²SCAN's runs on those that could matter numbered 43 for single points, 3 for relaxations and 12 for searches for saddles. Each new saddle that converged was followed down to its ends. Twenty random cases were searched again, harder and from another seed but with the same potentials. They gave no path that was over 0.02 eV (1%) lower. The guest may push out a host atom that stays near, but the crystal has no other defect. In a real film, grain boundaries are often much faster than the lattice.", "definitions": "A migration barrier is the highest saddle of the lowest path found on which the guest can travel without end in those directions, over its lowest form. Directions are on the conventional cell's three axes. The diffusivity is a lone interstitial's, from harmonic transition-state theory for each hop found, summed over the crystal's network of them. It counts only the guest's own vibrations, and leaves out the host's, tunnelling, recrossing, expansion, melting and changes of phase. The theory fails where a barrier is under a few kT, and an error of 0.1 eV is 0.75 decades at 400 °C. The activation energy and D₀ are those of the tangent to ln D against 1/kT. The permeability is the interstitials' steady flux times a film's thickness, with 1 bar of each named gas on one side and no guest on the other. It assumes a dilute solution, surfaces in equilibrium with the gases, and that no compound of the guest forms, so under a reactive gas it's only a coefficient, to be scaled down to the guest's real activity. A relaxation volume is the defect's swelling of the crystal at a fixed shape: the rise in the cell's pressure times its volume, over the bulk modulus for an even scaling of the perfect crystal. A free crystal's can differ much where the crystal is anisotropic or its atoms shift under pressure, and a small one even in sign. The strain energy is roughly what the even swelling would release, and hasn't been taken off.", "known_errors": "The main method was set against measurements of B, C, N or O in compounds: 1 of its activation energies was off by 8% (0.17 eV too high). That had too few cases for a verdict. Any other quantity here is unchecked. In tests, a still finer mesh moved barriers by up to 0.04 eV (3%) in eight cases, harder datasets at 600 eV by up to 0.01 eV (1%) in six, and a self-consistent density by as much in five. The fine mesh's own correction can be 0.2 eV (about 10%), so the path that the coarse one chose may not be quite the lowest. The cell's size wasn't tested. Relaxation volumes come from the coarse mesh, and were up to 12% off for five interstitials, and probably about 20% for copper's vacancy, though one doubtful test gave 50%. A hop that seemed to lie well under the highest had only one single point, which can miss its top.", "host": {"name": "NiSi", "structure": "MnP type", "space_group": "Pnma (62)", "r²SCAN lattice constants, Å": [5.109, 3.343, 5.572], "r²SCAN bulk modulus, under a uniform stretch with no relaxation, GPa": 191, "supercell": "96 sites, about 11 Å or more from their images", "formation energy, eV per atom": {"r²SCAN": -0.48, "r²SCAN+rVV10": -0.49, "PBEsol": -0.59, "RPBE": -0.47}, "r²SCAN mean Bader charges, e": {"Ni": -0.55, "Si": 0.55}}, "traps": "In r²SCAN, the Ni vacancy binds this guest by 2.17 eV. In r²SCAN, the Si vacancy binds this guest by 1.09 eV. Such traps lower the effective diffusivity, but not the steady permeation by interstitials.", "values": {"migration barrier along [0 1 0], eV": {"static": {"r²SCAN": 0.52, "r²SCAN+rVV10": 0.51, "PBEsol": 0.44, "RPBE": 0.45}, "with zero-point energies": {"r²SCAN": 0.49, "r²SCAN+rVV10": 0.48, "PBEsol": 0.41, "RPBE": 0.42}}, "migration barrier in all three dimensions, eV": {"static": {"r²SCAN": 0.95, "r²SCAN+rVV10": 0.94, "PBEsol": 0.85, "RPBE": 0.84}, "with zero-point energies": {"r²SCAN": 0.91, "r²SCAN+rVV10": 0.9, "PBEsol": 0.82, "RPBE": 0.81}}, "agreement": "r²SCAN, r²SCAN+rVV10, PBEsol and RPBE put the lowest static barrier from 0.44 to 0.52 eV, a spread of 15% of r²SCAN's value.", "diffusivity in the fastest direction": {"direction, in r²SCAN at 400 °C": "along [0 1 0]", "log₁₀ D, with D in m²/s": {"100 °C": {"r²SCAN": -13.5, "r²SCAN+rVV10": -13.4, "PBEsol": -12.2, "RPBE": -12.4}, "400 °C": {"r²SCAN": -10.5, "r²SCAN+rVV10": -10.4, "PBEsol": -9.7, "RPBE": -9.8}, "800 °C": {"r²SCAN": -9.2, "r²SCAN+rVV10": -9.1, "PBEsol": -8.7, "RPBE": -8.8}}, "activation energy at 400 °C, eV": {"r²SCAN": 0.49, "r²SCAN+rVV10": 0.48, "PBEsol": 0.39, "RPBE": 0.4}, "log₁₀ D₀ at 400 °C, with D₀ in m²/s": {"r²SCAN": -6.8, "r²SCAN+rVV10": -6.8, "PBEsol": -6.7, "RPBE": -6.8}}, "diffusivity in the slowest direction": {"direction, in r²SCAN at 400 °C": "along [1 0 0]", "log₁₀ D, with D in m²/s": {"100 °C": {"r²SCAN": -18.7, "r²SCAN+rVV10": -18.5, "PBEsol": -17.3, "RPBE": -17.1}, "400 °C": {"r²SCAN": -13.2, "r²SCAN+rVV10": -13.1, "PBEsol": -12.4, "RPBE": -12.3}, "800 °C": {"r²SCAN": -10.7, "r²SCAN+rVV10": -10.7, "PBEsol": -10.2, "RPBE": -10.2}}, "activation energy at 400 °C, eV": {"r²SCAN": 0.9, "r²SCAN+rVV10": 0.89, "PBEsol": 0.8, "RPBE": 0.78}, "log₁₀ D₀ at 400 °C, with D₀ in m²/s": {"r²SCAN": -6.4, "r²SCAN+rVV10": -6.4, "PBEsol": -6.4, "RPBE": -6.5}}, "log₁₀ of the permeability in the fastest direction, in atoms m⁻¹ s⁻¹": {"under O₂": {"100 °C": {"r²SCAN": 10.3, "r²SCAN+rVV10": 11.2, "PBEsol": 10.6, "RPBE": 6.6}, "400 °C": {"r²SCAN": 13.5, "r²SCAN+rVV10": 14.0, "PBEsol": 13.7, "RPBE": 11.5}, "800 °C": {"r²SCAN": 15.0, "r²SCAN+rVV10": 15.4, "PBEsol": 15.1, "RPBE": 13.7}}, "under H₂O and H₂": {"100 °C": {"r²SCAN": -18.0, "r²SCAN+rVV10": -17.1, "PBEsol": -19.7, "RPBE": -20.2}, "400 °C": {"r²SCAN": -1.0, "r²SCAN+rVV10": -0.5, "PBEsol": -2.0, "RPBE": -2.2}, "800 °C": {"r²SCAN": 7.0, "r²SCAN+rVV10": 7.3, "PBEsol": 6.3, "RPBE": 6.2}}}}, "the lowest form, in r²SCAN": {"form": "The guest lies 1.23 Å from the nearest site, which is one of Si.", "guest's nearest atoms' distances, Å": {"Si": [1.64], "Ni": [1.94, 2.01, 2.01]}, "guest's Bader charge, e": -1.43, "guest's Bader volume, Å³": 9.7, "quanta of the guest's vibrations, meV": [50, 53, 84], "relaxation volume, Å³": 11.3, "strain energy of the fixed cell, eV": 0.07, "atoms around the guest (x y z from it, Å)": "Si 1.64 0.00 0.00; Ni -0.52 0.00 -1.87; Ni -0.44 -1.85 0.66; Ni -0.44 1.85 0.66; Si -1.35 0.00 1.85; Si -2.07 -1.73 -1.03; Si -2.07 1.73 -1.03; Ni 2.10 0.00 -2.27; Ni 2.23 -1.75 1.24; Ni 2.23 1.75 1.24; Si 0.53 -1.71 2.76; Si 0.53 1.71 2.76; Si 0.51 -1.70 -2.90; Si 0.51 1.70 -2.90"}, "the highest saddle for travel along [0 1 0], in r²SCAN": {"on a hop in which": "the guest moves 0.91 Å", "form": "The guest lies 1.32 Å from the nearest site, which is one of Si.", "guest's nearest atoms' distances, Å": {"Si": [1.65, 1.65], "Ni": [2.11, 2.11]}, "guest's Bader charge, e": -1.64, "guest's Bader volume, Å³": 9.8, "quanta of the guest's vibrations across the path, meV": [24, 100], "relaxation volume, Å³": 10.4, "strain energy of the fixed cell, eV": 0.06, "atoms around the guest (x y z from it, Å)": "Si 1.19 -0.87 -0.74; Si -1.19 0.87 0.74; Ni 0.02 -0.97 1.88; Ni -0.02 0.97 -1.88; Si 0.94 2.57 -0.50; Si -0.94 -2.57 0.50; Ni 2.58 0.88 -1.09; Ni -2.58 -0.88 1.09; Ni -2.64 0.85 -1.04; Ni 2.64 -0.85 1.04; Si 1.64 0.80 2.35; Si -1.64 -0.80 -2.35; Ni 0.02 2.52 1.73; Ni -0.02 -2.52 -1.73"}, "the highest saddle for travel in all three dimensions, in r²SCAN": {"on a hop in which": "the guest moves 0.92 Å", "form": "The guest lies 1.15 Å from the nearest site, which is one of Si.", "guest's nearest atoms' distances, Å": {"Si": [1.66], "Ni": [1.89, 1.92]}, "guest's Bader charge, e": -1.45, "guest's Bader volume, Å³": 9.6, "quanta of the guest's vibrations across the path, meV": [44, 70], "relaxation volume, Å³": 11.0, "strain energy of the fixed cell, eV": 0.06, "atoms around the guest (x y z from it, Å)": "Si -0.02 0.37 -1.62; Ni 1.29 0.51 1.28; Ni -1.70 0.66 0.59; Si -0.57 -1.19 1.71; Si 2.11 -1.29 -0.10; Ni -1.45 -1.47 -1.78; Si -0.53 2.12 1.88; Si 2.10 2.10 -0.14; Ni 1.17 -1.35 -2.39; Ni -1.46 2.16 -1.69; Si 0.22 -2.93 -1.03; Si -3.03 -1.25 -0.14; Ni -1.48 -2.90 0.48; Ni 1.06 -2.90 1.15; Ni 1.16 2.12 -2.33"}, "path": {"about": "These hops can be repeated without end, with any steps between forms that differ by under 0.35 Å, which are taken to have no barrier and aren't listed. Energies here are r²SCAN's with the quicker settings, which can be 0.1 eV or more off, over form A, which is the lowest. A form with no energy wasn't fully relaxed in DFT, and its shape may be a learned potential's.", "forms": {"A": {"energy, eV": 0.0, "form": "The guest lies 1.23 Å from the nearest site, which is one of Si.", "guest's nearest atoms' distances, Å": {"Si": [1.64], "Ni": [1.94, 2.01, 2.01]}}, "B": {"energy, eV": 0.0, "form": "The guest lies 1.17 Å from the nearest site, which is one of Ni. Site with no atom of its own within 0.7 Å: Ni (1.2 Å from the guest). An atom of Ni (2.9 Å from the guest) lies off the sites, or shares one.", "guest's nearest atoms' distances, Å": {"Si": [1.74, 1.8, 1.8]}}, "C": {"energy, eV": null, "form": "The guest lies 1.27 Å from the nearest site, which is one of Ni. Site with no atom of its own within 0.7 Å: Ni (1.3 Å from the guest). An atom of Ni (2.0 Å from the guest) lies off the sites, or shares one.", "guest's nearest atoms' distances, Å": {"Si": [1.75, 1.82, 1.82], "Ni": [2.05]}}, "D": {"energy, eV": 0.14, "form": "The guest lies 1.32 Å from the nearest site, which is one of Si.", "guest's nearest atoms' distances, Å": {"Si": [1.66, 1.7], "Ni": [1.85]}}}, "hops": [{"from": "B", "to": "C", "in which": "an atom of Ni moves 1.04 Å", "top, eV": 0.24}, {"from": "C", "to": "D", "in which": "an atom of Ni moves 0.68 Å and the guest moves 0.63 Å", "top, eV": 0.29}, {"from": "D", "to": "D", "in which": "the guest moves 0.91 Å", "top, eV": 0.51}, {"from": "D", "to": "C", "in which": "an atom of Ni moves 0.68 Å and the guest moves 0.63 Å", "top, eV": 0.29}, {"from": "C", "to": "B", "in which": "an atom of Ni moves 1.04 Å", "top, eV": 0.24}]}, "run_times": ["a perfect crystal, relaxed in r²SCAN in VASP, 4 runs (1 to 8 atoms): 64 to 976 s each on 32 vCPUs (AMD EPYC, Intel Xeon).", "a perfect crystal, relaxed in PBEsol in VASP, 3 runs (1 to 8 atoms): 35 to 882 s each on 32 vCPUs (AMD EPYC, Intel Xeon).", "a perfect crystal, relaxed in RPBE in VASP, 3 runs (1 to 8 atoms): 33 to 1,000 s each on 32 vCPUs (AMD EPYC, Intel Xeon).", "a perfect crystal, relaxed in r²SCAN+rVV10 in VASP, 3 runs (1 to 8 atoms): 77 to 1,468 s each on 32 vCPUs (AMD EPYC, Intel Xeon).", "a reference gas, relaxed in r²SCAN in VASP, with its vibrations, 3 runs (2 to 3 atoms): 197 to 478 s each on 16 vCPUs (AMD EPYC).", "a reference gas, relaxed in PBEsol in VASP, with its vibrations, 3 runs (2 to 3 atoms): 195 to 297 s each on 16 vCPUs (AMD EPYC, Intel Xeon).", "a reference gas, relaxed in RPBE in VASP, with its vibrations, 3 runs (2 to 3 atoms): 90 to 297 s each on 16 vCPUs (AMD EPYC, Intel Xeon).", "a reference gas, relaxed in r²SCAN+rVV10 in VASP, with its vibrations, 3 runs (2 to 3 atoms): 550 to 1,077 s each on 16 vCPUs (AMD EPYC).", "single points in r²SCAN and r²SCAN+rVV10 in VASP, with Bader charges by critic2, and r²SCAN's levels on the fine mesh, 9 runs (96 to 97 atoms): 2,791 to 6,024 s each on 32 vCPUs (AMD EPYC, Intel Xeon).", "a PBEsol single point in VASP, on the coarse mesh, 9 runs (96 to 97 atoms): 345 to 658 s each on 16 vCPUs (AMD EPYC, Intel Xeon).", "a RPBE single point in VASP, on the coarse mesh, 9 runs (96 to 97 atoms): 493 to 787 s each on 16 vCPUs (AMD EPYC, Intel Xeon).", "a search for forms and paths with the learned potential PET-MAD-S 1.6, which only proposes structures (97 atoms): 2,269 s on 8 vCPUs (AMD EPYC).", "a search for forms and paths with the learned potential PET-OMAD-S 1.0, which only proposes structures (97 atoms): 1,877 s on 8 vCPUs (AMD EPYC).", "the choice of the next runs, with any further paths from the learned potential PET-MAD-S 1.6, 11 runs: 2 to 125 s each on 4 vCPUs (AMD EPYC, Intel Xeon).", "a r²SCAN single point in VASP, to screen a proposed structure, 43 runs (97 atoms): 399 to 1,864 s each on 16 vCPUs (AMD EPYC, Intel Xeon).", "a r²SCAN relaxation in VASP, with the guest's force constants, 3 runs (97 atoms): 1,380 to 1,980 s each on 32 vCPUs (AMD EPYC, Intel Xeon).", "a r²SCAN search for a saddle in VASP, with the guest's force constants and a descent to its ends, 9 runs (97 atoms): 1,978 to 6,130 s each on 32 vCPUs (AMD EPYC, Intel Xeon).", "a r²SCAN search for a saddle in VASP, from an elastic band, with the guest's force constants and a descent to its ends, 3 runs (97 atoms): 3,295 to 26,269 s each on 32 vCPUs (AMD EPYC).", "PBEsol single points in VASP, with and without spin, 2 runs (97 atoms): 1,518 to 1,562 s each on 16 vCPUs (AMD EPYC, Intel Xeon)."]}